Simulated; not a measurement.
{"material": "amorphous SiO₂/largely crystalline HfO₂ with an oxide layer of Eu", "family": "dipole layers between amorphous silica and largely crystalline hafnia", "design": {"dopant": "Eu", "codopant": null, "share": 50}, "added_cations_1e14_per_cm2": {"Eu": 7.26}, "method": "Learned potentials made this structure. NEP89 quenched the two films, and PET-MAD relaxed them, and then, with every mass set to 25 u, melted the middle of the stack at 5000 K, held it at 3200 K for 4.5 ps, cooled it to 1400 K in 9 ps and then to 100 K, and relaxed it. r²SCAN in VASP at 420 eV (PAW, Γ point, dipole correction) then relaxed it for up to 12 steps, towards 0.12 eV/Å. Atoms tagged 0 stayed where the potentials put them, and those tagged 2 moved as one body. A threshold shift is the vacuum step of a blank, which is the same stack with a layer of HfO₂, less this stack's. The learned potential is poor for open 4f shells, so it melted Y in place of Eu, and only the DFT relaxation tells the two apart. There Eu is trivalent, with its 4f electrons held in the core, so their levels are left out of the gap. Our DFT code has no PAW file of Eu, Gd or Yb with 4f in the core, so VASP calculated these cells. The undoped ones are our DFT code's.", "check_against_measurements": "This method missed its check: for six elements, differences between mean shifts were 0.32 V off, where 0.25 was allowed and predicting no change gives 0.44. That supports a large change's direction, and not its size. The other quantities are unchecked. No measured shift was compared for Eu.", "limits": "There is no silicon channel, gate metal or fixed charge, and the layer was put at the interface by hand. The potentials have no explicit long-range electrostatics. PET-MAD's energies favour large dipoles more than r²SCAN's do, so it probably exaggerates differences between layers. The slab's free faces can set its gap. The melt's height is fixed by an assumed volume for each oxide, which the added thickness mostly repeats.", "note": "This is one small glass. Its step scatters from glass to glass by 0.6 to 1.2 V, depending on the layer, so only the mean of many is a prediction. A state's shares are of its weight inside VASP's PAW spheres, and another division would give other shares.", "zero_of_the_shifts": "The blank only adds HfO₂ to HfO₂, which should shift nothing, yet its vacuum step lies 0.26 ± 0.05 V from that of the stack with no layer, for an unknown cause. So the zero of these shifts is unsure by about that much, and those from the blank were mostly more negative than the measured ones.", "threshold_shift_of_all_cells_V": {"mean": -0.406, "standard_error": 0.071, "cells": 128, "mean_from_the_stack_with_no_layer": -0.141}, "r2SCAN": {"vacuum_step_hafnia_less_silica_eV": -0.034, "slab_gap_eV": 3.334, "highest_filled_state_shares": {"Si": 0.0, "O": 0.9, "Hf": 0.1, "Eu": 0.0}, "lowest_empty_state_shares": {"Si": 0.02, "O": 0.19, "Hf": 0.17, "Eu": 0.62}, "threshold_shift_V": -1.494, "largest_force_left_eV_per_angstrom": 0.449, "dopants": {"Eu": {"effective_coordination_number": 5.19, "oxygen_bond_angstrom": 2.316, "share_of_its_oxygens_on_Si": 0.41, "share_of_its_oxygens_on_Hf": 0.55}}, "Si_O_Si_bridges": 43, "oxygens_on_one_Si": 10, "O_O_bonds": 0}, "structure_from_the_learned_potentials": {"cell_angstrom": [10.5, 10.5, 29.0], "elements": "Si O O O O O O O O O Si O Si O O Si Si Si O O O O Si O O O O O Si O O Si O O O Si Si O O O O O O O O Si O Si O O Si Si Si O Si Si Si Si O O Si O O Si O O O Si O O Si O O O Hf Hf Hf O O Hf Hf O O O O Hf O O O Hf O O Hf O O O Hf O O Hf Hf Hf O Hf O O O O Hf O Hf O O O Hf Hf O O O O Hf O Hf O Hf O O O O Hf O O O O O O O Hf O O O O Hf Hf O O Eu O O O O Eu O Eu Eu O Eu O O Eu O O Eu Eu", "tags": "10111111100010110000100100100100111111000100100010111111100011001100011121121111111122221112121212122121122122222111212221212212122211211121122211111111111111111111", "positions_angstrom": [[4.242, 2.524, 11.003], [1.604, 3.578, 8.441], [9.058, 1.559, 9.518], [9.767, 0.446, 11.814], [7.598, 5.91, 12.481], [8.013, 9.688, 9.622], [6.917, 0.402, 11.793], [4.23, 1.351, 9.944], [5.397, 9.466, 10.353], [5.848, 6.997, 8.804], [1.526, 3.075, 6.908], [8.261, 9.441, 5.176], [9.707, 1.872, 10.968], [1.726, 1.472, 6.842], [9.793, 7.033, 11.647], [8.184, 6.907, 11.323], [8.939, 3.014, 5.823], [4.393, 4.19, 6.85], [9.164, 0.213, 7.3], [5.529, 4.785, 5.791], [2.791, 9.659, 9.914], [5.599, 0.946, 6.005], [9.341, 0.075, 5.682], [5.457, 0.098, 14.085], [7.541, 5.536, 7.361], [2.897, 3.779, 6.244], [0.04, 9.471, 13.981], [0.413, 10.182, 5.42], [8.28, 0.438, 8.62], [1.667, 6.918, 12.394], [4.138, 5.215, 8.082], [7.196, 8.347, 5.809], [0.977, 5.114, 10.628], [7.39, 8.284, 11.642], [2.712, 9.464, 15.697], [6.743, 0.673, 13.382], [2.108, 8.579, 8.895], [5.574, 3.478, 11.28], [1.435, 9.415, 7.66], [3.192, 10.084, 5.772], [8.231, 4.339, 5.119], [9.167, 3.021, 11.913], [5.116, 2.912, 7.545], [6.744, 0.899, 8.335], [8.185, 6.611, 9.714], [7.1, 5.345, 5.801], [7.702, 2.66, 6.846], [7.386, 6.855, 8.305], [3.258, 7.599, 8.33], [7.171, 6.848, 5.121], [1.524, 3.678, 10.032], [4.308, 6.529, 9.006], [9.711, 0.22, 13.421], [10.386, 1.496, 14.162], [4.25, 10.27, 9.57], [8.086, 5.852, 14.082], [6.93, 9.594, 10.829], [1.708, 10.411, 6.404], [7.702, 8.119, 7.338], [9.097, 1.572, 5.031], [5.475, 3.133, 12.922], [9.475, 2.623, 16.672], [4.488, 10.1, 8.001], [6.295, 1.896, 7.143], [1.039, 7.695, 9.765], [8.145, 0.105, 14.062], [5.653, 8.899, 5.826], [4.717, 10.113, 6.392], [10.487, 3.394, 6.334], [3.028, 3.598, 10.721], [0.791, 6.729, 11.038], [3.945, 6.304, 10.539], [4.745, 5.991, 23.969], [4.106, 0.642, 17.865], [5.055, 2.362, 18.53], [6.184, 9.494, 22.442], [0.096, 9.425, 18.663], [6.735, 2.336, 13.594], [6.628, 0.793, 18.314], [0.03, 2.726, 18.434], [2.635, 4.118, 19.796], [4.069, 7.885, 18.052], [6.461, 2.519, 20.301], [3.731, 5.954, 19.797], [2.303, 5.993, 23.918], [0.933, 2.493, 22.437], [9.995, 9.493, 23.969], [5.069, 0.744, 22.151], [3.864, 2.629, 20.038], [7.732, 0.797, 19.937], [9.486, 7.477, 18.756], [10.318, 7.743, 22.154], [0.364, 6.04, 18.337], [5.07, 7.742, 22.156], [2.659, 1.748, 15.574], [10.319, 4.244, 22.153], [7.831, 7.858, 19.823], [2.303, 2.493, 23.91], [5.646, 9.555, 16.445], [8.849, 4.241, 23.546], [6.186, 2.493, 22.447], [7.764, 4.128, 19.809], [9.995, 5.992, 23.969], [2.78, 7.877, 19.936], [3.982, 3.991, 17.884], [5.069, 4.242, 22.155], [2.345, 0.74, 21.955], [1.135, 6.001, 20.163], [0.934, 5.994, 22.443], [2.303, 9.496, 23.915], [3.597, 4.24, 23.543], [7.554, 2.495, 23.925], [7.597, 4.238, 21.962], [5.308, 2.322, 16.14], [4.322, 0.49, 15.783], [2.776, 7.636, 16.509], [7.597, 0.748, 21.962], [8.939, 2.352, 19.65], [7.596, 7.742, 21.961], [4.744, 9.492, 23.966], [3.597, 0.741, 23.54], [1.378, 4.254, 17.996], [6.183, 5.991, 22.445], [2.088, 4.341, 13.816], [3.598, 7.741, 23.544], [7.554, 9.496, 23.915], [6.539, 9.467, 20.279], [2.347, 4.244, 21.956], [9.368, 4.721, 18.742], [8.848, 7.742, 23.545], [9.997, 2.491, 23.966], [10.318, 0.742, 22.151], [3.933, 6.074, 16.101], [9.642, 5.32, 14.015], [4.744, 2.49, 23.969], [3.986, 9.353, 20.079], [6.644, 3.947, 18.113], [5.252, 9.555, 18.543], [7.554, 5.994, 23.918], [1.158, 9.216, 20.337], [6.858, 5.998, 20.104], [2.346, 7.742, 21.96], [0.934, 9.493, 22.441], [8.849, 0.742, 23.545], [8.974, 9.734, 19.763], [6.805, 7.957, 18.106], [5.148, 5.902, 18.129], [4.864, 4.36, 13.735], [4.211, 2.064, 12.578], [7.263, 4.938, 15.086], [1.557, 7.902, 18.204], [0.148, 3.527, 13.45], [0.768, 2.406, 10.678], [7.724, 8.888, 16.166], [7.438, 3.121, 16.17], [8.332, 7.379, 14.658], [3.354, 5.386, 12.368], [0.694, 0.802, 18.076], [1.056, 2.851, 20.228], [3.484, 3.852, 15.63], [1.012, 6.686, 16.099], [9.724, 9.494, 16.741], [0.165, 7.294, 14.19], [0.903, 0.441, 15.858]]}, "structure_after_r2SCAN": {"cell_angstrom": [10.5, 10.5, 29.0], "elements": "Si O O O O O O O O O Si O Si O O Si Si Si O O O O Si O O O O O Si O O Si O O O Si Si O O O O O O O O Si O Si O O Si Si Si O Si Si Si Si O O Si O O Si O O O Si O O Si O O O Hf Hf Hf O O Hf Hf O O O O Hf O O O Hf O O Hf O O O Hf O O Hf Hf Hf O Hf O O O O Hf O Hf O O O Hf Hf O O O O Hf O Hf O Hf O O O O Hf O O O O O O O Hf O O O O Hf Hf O O Eu O O O O Eu O Eu Eu O Eu O O Eu O O Eu Eu", "tags": "10111111100010110000100100100100111111000100100010111111100011001100011121121111111122221112121212122121122122222111212221212212122211211121122211111111111111111111", "positions_angstrom": [[4.366, 2.584, 10.889], [1.604, 3.578, 8.441], [9.058, 1.652, 9.379], [9.89, 0.495, 11.5], [7.714, 5.922, 12.489], [8.07, 9.64, 9.55], [7.138, 0.447, 11.599], [4.283, 1.339, 9.905], [5.448, 9.461, 10.358], [5.848, 6.997, 8.804], [1.526, 3.075, 6.908], [8.261, 9.441, 5.176], [9.726, 1.985, 10.808], [1.726, 1.472, 6.842], [9.871, 7.047, 11.612], [8.276, 6.91, 11.306], [8.939, 3.014, 5.823], [4.393, 4.19, 6.85], [9.164, 0.213, 7.3], [5.529, 4.785, 5.791], [2.834, 9.652, 9.926], [5.599, 0.946, 6.005], [9.341, 0.075, 5.682], [5.847, 0.075, 13.882], [7.541, 5.536, 7.361], [2.897, 3.779, 6.244], [0.31, 9.592, 13.634], [0.413, 10.182, 5.42], [8.28, 0.438, 8.62], [1.767, 7.027, 12.404], [4.138, 5.215, 8.082], [7.196, 8.347, 5.809], [1.037, 5.145, 10.659], [7.451, 8.278, 11.618], [3.148, 9.424, 15.333], [7.059, 0.769, 13.172], [2.137, 8.592, 8.894], [5.771, 3.456, 11.028], [1.435, 9.415, 7.66], [3.192, 10.084, 5.772], [8.231, 4.339, 5.119], [9.164, 3.087, 11.787], [5.116, 2.912, 7.545], [6.744, 0.899, 8.335], [8.207, 6.611, 9.698], [7.1, 5.345, 5.801], [7.702, 2.66, 6.846], [7.386, 6.855, 8.305], [3.287, 7.595, 8.352], [7.171, 6.848, 5.121], [1.648, 3.753, 10.011], [4.321, 6.512, 9.034], [10.04, 0.365, 13.088], [10.821, 1.644, 13.678], [4.292, 10.266, 9.578], [8.295, 5.902, 14.06], [7.002, 9.568, 10.77], [1.708, 10.411, 6.404], [7.702, 8.119, 7.338], [9.097, 1.572, 5.031], [5.742, 3.195, 12.678], [10.226, 2.348, 16.272], [4.488, 10.1, 8.001], [6.295, 1.896, 7.143], [1.086, 7.699, 9.758], [8.516, 0.344, 13.858], [5.653, 8.899, 5.826], [4.717, 10.113, 6.392], [10.487, 3.394, 6.334], [3.14, 3.599, 10.604], [0.891, 6.774, 11.071], [4.005, 6.296, 10.584], [5.569, 5.852, 23.54], [4.76, 0.564, 17.663], [5.812, 2.276, 18.145], [7.008, 9.355, 22.013], [0.836, 9.232, 18.285], [7.013, 2.41, 13.347], [7.413, 0.552, 17.802], [0.785, 2.584, 18.078], [3.433, 4.046, 19.377], [4.726, 7.735, 17.67], [7.231, 2.338, 19.863], [4.574, 5.828, 19.379], [3.127, 5.854, 23.489], [1.757, 2.354, 22.008], [10.819, 9.354, 23.54], [5.893, 0.605, 21.722], [4.654, 2.581, 19.654], [8.464, 0.641, 19.498], [10.212, 7.26, 18.444], [11.142, 7.604, 21.725], [1.091, 5.886, 17.913], [5.894, 7.603, 21.726], [3.146, 1.686, 15.391], [11.143, 4.105, 21.724], [8.551, 7.735, 19.414], [3.127, 2.355, 23.481], [5.946, 9.359, 16.129], [9.673, 4.103, 23.117], [7.01, 2.354, 22.018], [8.543, 3.958, 19.396], [10.819, 5.854, 23.54], [3.51, 7.649, 19.532], [4.756, 3.954, 17.517], [5.893, 4.103, 21.726], [3.169, 0.602, 21.526], [1.968, 5.838, 19.724], [1.758, 5.855, 22.014], [3.127, 9.358, 23.486], [4.421, 4.102, 23.114], [8.378, 2.357, 23.496], [8.421, 4.1, 21.533], [5.918, 2.149, 15.904], [4.76, 0.437, 15.589], [3.394, 7.65, 16.161], [8.421, 0.61, 21.533], [9.689, 2.184, 19.238], [8.42, 7.604, 21.532], [5.568, 9.353, 23.537], [4.421, 0.602, 23.112], [2.155, 4.105, 17.508], [7.007, 5.853, 22.016], [2.488, 4.472, 13.616], [4.422, 7.602, 23.115], [8.378, 9.358, 23.486], [7.264, 9.366, 19.886], [3.171, 4.106, 21.527], [10.148, 4.513, 18.317], [9.672, 7.604, 23.116], [10.821, 2.353, 23.537], [11.142, 0.604, 21.722], [4.43, 6.163, 15.412], [9.839, 5.346, 13.989], [5.568, 2.352, 23.54], [4.691, 9.146, 19.76], [7.421, 3.743, 17.733], [5.863, 9.432, 18.244], [8.378, 5.855, 23.488], [1.898, 9.063, 19.926], [7.663, 5.85, 19.626], [3.17, 7.604, 21.531], [1.758, 9.354, 22.012], [9.673, 0.604, 23.116], [9.674, 9.57, 19.285], [7.483, 7.92, 17.722], [6.005, 5.83, 17.592], [5.262, 4.408, 13.559], [4.446, 2.136, 12.472], [7.5, 5.052, 15.158], [2.254, 7.741, 17.864], [0.516, 3.743, 13.021], [0.807, 2.528, 10.658], [8.135, 9.169, 15.892], [8.078, 2.97, 15.72], [8.545, 7.458, 14.545], [3.8, 5.92, 12.735], [1.287, 0.613, 17.74], [1.852, 2.739, 19.78], [3.774, 3.831, 15.438], [1.644, 6.516, 15.887], [10.453, 9.141, 16.299], [0.381, 7.48, 14.338], [1.262, 0.506, 15.471]]}, "run_times": ["melt and quench of 2 cells with the learned potential PET-MAD, 64 runs (164 atoms): 2,331 to 5,099 s each on 4 vCPUs (AMD EPYC, Intel Xeon).", "r²SCAN relaxation in VASP, 128 runs (164 atoms): 930 to 4,250 s each on 16 vCPUs (AMD EPYC, Intel Xeon).", "HSE06 single point in VASP, 4 runs (164 atoms): 1,273 to 1,551 s each on 16 vCPUs (AMD EPYC)."]}